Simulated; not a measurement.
{"material": "amorphous SiO₂/largely crystalline HfO₂ with an oxide layer of 75% Na and 25% In", "family": "dipole layers between amorphous silica and largely crystalline hafnia", "design": {"dopant": "In", "codopant": "Na", "share": 75}, "added_cations_1e14_per_cm2": {"In": 1.81, "Na": 5.44}, "method": "Learned potentials made this structure. NEP89 quenched the two films, and PET-MAD relaxed them, and then, with every mass set to 25 u, melted the middle of the stack at 5000 K, held it at 3200 K for 4.5 ps, cooled it to 1400 K in 9 ps and then to 100 K, and relaxed it. r²SCAN at 500 eV (PAW, Γ point, dipole correction) then relaxed it for up to 12 steps, towards 0.12 eV/Å. Atoms tagged 0 stayed where the potentials put them, and those tagged 2 moved as one body. The undoped stacks' and crystalline oxides' values were calculated beforehand in the DFT code, with the same PAW files. A threshold shift is the vacuum step of a blank, which is the same stack with a layer of HfO₂, less this stack's.", "check_against_measurements": "This method missed its check: for six elements, differences between mean shifts were 0.32 V off, where 0.25 was allowed and predicting no change gives 0.44. That supports a large change's direction, and not its size. The other quantities are unchecked. No measured shift was compared for In. No measured shift was compared for Na.", "limits": "There is no silicon channel, gate metal or fixed charge, and the layer was put at the interface by hand. The potentials have no explicit long-range electrostatics. PET-MAD's energies favour large dipoles more than r²SCAN's do, so it probably exaggerates differences between layers. The slab's free faces can set its gap. The melt's height is fixed by an assumed volume for each oxide, which the added thickness mostly repeats.", "note": "This is one small glass. Its step scatters from glass to glass by 0.6 to 1.2 V, depending on the layer, so only the mean of many is a prediction. A state's shares are as the DFT code divides it among the atoms, and another division would give other shares.", "zero_of_the_shifts": "The blank only adds HfO₂ to HfO₂, which should shift nothing, yet its vacuum step lies 0.26 ± 0.05 V from that of the stack with no layer, for an unknown cause. So the zero of these shifts is unsure by about that much, and those from the blank were mostly more negative than the measured ones.", "threshold_shift_of_all_cells_V": {"mean": -1.382, "standard_error": 0.087, "cells": 126, "mean_from_the_stack_with_no_layer": -1.115}, "r2SCAN": {"vacuum_step_hafnia_less_silica_eV": -1.796, "slab_gap_eV": 3.639, "highest_filled_state_shares": {"O": 0.94, "Si": 0.05, "Hf": 0.0, "Na": 0.01, "In": 0.0}, "lowest_empty_state_shares": {"O": 0.52, "Si": 0.01, "Hf": 0.22, "Na": 0.07, "In": 0.17}, "threshold_shift_V": 0.427, "largest_force_left_eV_per_angstrom": 0.114, "dopants": {"In": {"effective_coordination_number": 4.23, "oxygen_bond_angstrom": 2.099, "share_of_its_oxygens_on_Si": 0.22, "share_of_its_oxygens_on_Hf": 0.78}, "Na": {"effective_coordination_number": 3.92, "oxygen_bond_angstrom": 2.372, "share_of_its_oxygens_on_Si": 0.68, "share_of_its_oxygens_on_Hf": 0.36}}, "Si_O_Si_bridges": 46, "oxygens_on_one_Si": 6, "O_O_bonds": 0}, "structure_from_the_learned_potentials": {"cell_angstrom": [10.5, 10.5, 28.0], "elements": "O O Si O O O O Si Si O O Si O O O Si O O Si Si Si O O Si O O O Si O O Si Si O O O O O Si Si O O O Si Si O O Si O O Si O O O O O O O O O Si O Si Si O O O O Si Si O O Si Hf O O O Hf Hf O O O Hf O Hf O Hf Hf O O Hf Hf O O O O Hf O O O O Hf Hf O Hf Hf O O O O O O O O O Hf Hf Hf Hf O O O O O Hf O O Hf O O O O Hf O O O Hf Hf O O O Hf O O O O O Na O O Na Na Na O In O Na Na In", "tags": "10001011101011000110110111110011001110110101000100010101111001010000100011221212111121222222212221121212211211221112122212211111111212221122122111111111111111", "positions_angstrom": [[9.75, 1.553, 11.043], [0.514, 7.755, 7.876], [7.578, 5.099, 5.915], [5.448, 2.96, 7.269], [0.182, 9.707, 10.456], [6.96, 9.418, 5.698], [9.859, 7.856, 11.915], [9.295, 1.525, 12.646], [2.936, 0.362, 9.432], [1.35, 4.02, 5.33], [1.322, 9.504, 12.966], [0.034, 3.964, 6.315], [1.415, 1.252, 9.442], [2.901, 0.824, 13.701], [3.249, 5.728, 5.561], [6.077, 6.374, 8.168], [7.47, 6.648, 5.341], [10.336, 0.773, 13.603], [10.47, 0.691, 9.841], [3.808, 7.034, 6.325], [5.219, 3.007, 10.824], [8.217, 5.777, 11.493], [5.039, 7.69, 5.496], [6.816, 10.102, 12.235], [3.142, 5.44, 11.724], [6.91, 9.908, 10.611], [5.976, 1.722, 10.219], [6.585, 5.689, 11.287], [6.71, 7.757, 7.601], [0.316, 5.029, 7.506], [5.962, 0.207, 9.526], [1.31, 0.222, 14.212], [4.504, 6.445, 7.699], [2.979, 3.756, 7.402], [7.787, 0.84, 12.694], [2.969, 0.378, 11.114], [9.105, 3.034, 13.11], [4.164, 3.02, 8.226], [9.643, 6.468, 11.148], [7.199, 8.786, 12.999], [4.05, 3.232, 5.078], [1.857, 5.894, 9.394], [5.555, 2.891, 5.662], [0.71, 8.793, 11.694], [9.461, 0.794, 8.509], [3.743, 1.508, 8.634], [9.966, 0.881, 6.979], [4.553, 9.938, 9.574], [0.534, 10.145, 6.667], [2.902, 4.169, 5.81], [2.411, 9.718, 8.406], [6.16, 6.252, 9.796], [6.595, 4.036, 5.15], [4.305, 2.469, 12.099], [0.008, 2.388, 6.702], [5.239, 0.073, 12.668], [6.318, 4.06, 11.416], [1.855, 7.733, 11.168], [9.746, 6.356, 9.525], [0.559, 6.25, 8.517], [9.084, 4.483, 5.749], [3.822, 0.873, 12.365], [1.488, 8.949, 7.32], [4.466, 3.783, 9.625], [8.576, 0.774, 6.169], [6.12, 1.372, 5.487], [6.996, 5.216, 7.45], [7.029, 0.372, 6.423], [1.915, 6.076, 11.036], [2.605, 8.134, 6.434], [6.599, 0.377, 8.048], [6.583, 7.89, 5.977], [1.827, 2.067, 17.184], [2.931, 9.021, 19.237], [6.516, 5.529, 22.914], [1.597, 0.281, 21.108], [4.253, 3.594, 18.898], [2.708, 9.028, 21.39], [6.04, 2.537, 15.595], [9.374, 3.779, 20.91], [2.912, 0.268, 17.303], [4.97, 4.214, 15.841], [0.239, 9.268, 18.5], [9.77, 3.816, 18.71], [4.074, 2.031, 22.878], [1.813, 8.936, 17.206], [0.122, 0.277, 22.495], [4.127, 0.281, 20.914], [9.322, 2.03, 22.87], [2.711, 2.03, 21.399], [7.958, 5.528, 21.386], [9.321, 5.533, 22.866], [6.518, 9.024, 22.915], [0.213, 1.83, 18.451], [1.265, 2.029, 22.922], [5.373, 0.275, 22.499], [4.124, 3.778, 20.915], [8.254, 9.018, 19.242], [1.357, 9.602, 15.429], [6.843, 3.776, 21.107], [4.267, 7.422, 18.811], [5.371, 7.275, 22.492], [3.274, 7.508, 17.08], [5.372, 3.776, 22.5], [7.96, 2.027, 21.392], [0.825, 3.912, 17.137], [8.415, 3.748, 17.135], [1.594, 3.778, 21.109], [5.72, 0.301, 17.251], [5.772, 4.306, 17.7], [9.372, 7.277, 20.903], [6.844, 0.277, 21.105], [0.2, 5.534, 19.084], [6.168, 8.641, 15.712], [6.926, 1.977, 17.469], [0.119, 3.778, 22.498], [6.874, 8.987, 17.515], [2.708, 5.53, 21.392], [1.264, 5.531, 22.916], [9.376, 0.282, 20.907], [8.452, 7.352, 17.176], [4.122, 7.276, 20.908], [6.517, 2.025, 22.919], [4.309, 0.286, 18.778], [3.321, 5.488, 19.04], [8.198, 0.327, 17.227], [9.422, 0.289, 18.821], [8.191, 5.468, 19.198], [6.463, 5.553, 15.381], [3.548, 3.183, 17.043], [8.231, 2.067, 19.228], [0.119, 7.278, 22.49], [5.459, 9.111, 19.018], [1.591, 7.279, 21.098], [4.074, 9.026, 22.865], [7.958, 9.027, 21.384], [7.382, 5.643, 17.348], [6.006, 6.969, 17.955], [6.842, 7.278, 21.097], [1.266, 9.025, 22.915], [9.805, 7.304, 18.709], [9.323, 9.029, 22.86], [4.072, 5.531, 22.87], [3.272, 5.075, 15.306], [0.418, 5.509, 11.603], [0.707, 7.182, 17.172], [2.646, 4.056, 13.285], [1.274, 1.594, 15.389], [2.928, 2.05, 19.274], [4.858, 0.115, 15.191], [9.914, 3.03, 15.234], [6.921, 2.897, 13.483], [5.801, 6.447, 12.438], [2.047, 5.617, 16.98], [5.542, 2.026, 18.992], [4.293, 7.872, 10.787], [9.419, 3.746, 10.948], [6.398, 7.35, 14.19]]}, "structure_after_r2SCAN": {"cell_angstrom": [10.5, 10.5, 28.0], "elements": "O O Si O O O O Si Si O O Si O O O Si O O Si Si Si O O Si O O O Si O O Si Si O O O O O Si Si O O O Si Si O O Si O O Si O O O O O O O O O Si O Si Si O O O O Si Si O O Si Hf O O O Hf Hf O O O Hf O Hf O Hf Hf O O Hf Hf O O O O Hf O O O O Hf Hf O Hf Hf O O O O O O O O O Hf Hf Hf Hf O O O O O Hf O O Hf O O O O Hf O O O Hf Hf O O O Hf O O O O O Na O O Na Na Na O In O Na Na In", "tags": "10001011101011000110110111110011001110110101000100010101111001010000100011221212111121222222212221121212211211221112122212211111111212221122122111111111111111", "positions_angstrom": [[9.736, 1.579, 10.976], [0.514, 7.755, 7.876], [7.578, 5.099, 5.915], [5.448, 2.96, 7.269], [0.177, 9.701, 10.43], [6.96, 9.418, 5.698], [9.863, 7.853, 11.911], [9.274, 1.589, 12.564], [2.942, 0.36, 9.423], [1.35, 4.02, 5.33], [1.32, 9.531, 12.92], [0.034, 3.964, 6.315], [1.419, 1.249, 9.427], [2.914, 0.801, 13.655], [3.249, 5.728, 5.561], [6.077, 6.374, 8.168], [7.47, 6.648, 5.341], [10.298, 0.798, 13.496], [10.476, 0.688, 9.82], [3.808, 7.034, 6.325], [5.208, 3.027, 10.816], [8.202, 5.791, 11.499], [5.039, 7.69, 5.496], [6.841, 10.151, 12.208], [3.124, 5.411, 11.728], [6.931, 9.939, 10.591], [5.978, 1.751, 10.206], [6.575, 5.721, 11.267], [6.71, 7.757, 7.601], [0.316, 5.029, 7.506], [5.966, 0.228, 9.522], [1.274, 0.29, 14.108], [4.504, 6.445, 7.699], [2.979, 3.756, 7.402], [7.752, 0.94, 12.641], [2.963, 0.375, 11.096], [9.13, 3.113, 12.988], [4.164, 3.02, 8.226], [9.64, 6.465, 11.148], [7.306, 8.861, 12.977], [4.05, 3.232, 5.078], [1.855, 5.896, 9.394], [5.555, 2.891, 5.662], [0.704, 8.792, 11.67], [9.461, 0.794, 8.509], [3.743, 1.508, 8.634], [9.966, 0.881, 6.979], [4.562, 9.949, 9.574], [0.534, 10.145, 6.667], [2.902, 4.169, 5.81], [2.411, 9.718, 8.406], [6.17, 6.248, 9.777], [6.595, 4.036, 5.15], [4.301, 2.467, 12.081], [0.008, 2.388, 6.702], [5.245, 0.053, 12.627], [6.286, 4.098, 11.426], [1.855, 7.726, 11.166], [9.742, 6.337, 9.524], [0.559, 6.25, 8.517], [9.084, 4.483, 5.749], [3.838, 0.867, 12.328], [1.488, 8.949, 7.32], [4.456, 3.798, 9.617], [8.576, 0.774, 6.169], [6.12, 1.372, 5.487], [6.996, 5.216, 7.45], [7.029, 0.372, 6.423], [1.91, 6.068, 11.034], [2.605, 8.134, 6.434], [6.599, 0.377, 8.048], [6.583, 7.89, 5.977], [1.825, 2.135, 16.988], [2.918, 9.094, 19.034], [6.514, 5.596, 22.701], [1.595, 0.348, 20.895], [4.244, 3.67, 18.684], [2.706, 9.095, 21.177], [6.019, 2.609, 15.425], [9.372, 3.846, 20.697], [2.924, 0.339, 17.093], [4.944, 4.283, 15.631], [0.218, 9.319, 18.35], [9.766, 3.881, 18.504], [4.072, 2.098, 22.665], [1.792, 9.007, 17.071], [0.12, 0.345, 22.282], [4.125, 0.349, 20.701], [9.321, 2.098, 22.656], [2.709, 2.098, 21.186], [7.956, 5.595, 21.173], [9.319, 5.601, 22.652], [6.516, 9.091, 22.702], [0.2, 1.88, 18.234], [1.263, 2.096, 22.709], [5.371, 0.342, 22.286], [4.123, 3.845, 20.702], [8.237, 9.082, 19.04], [1.222, 9.734, 15.368], [6.842, 3.844, 20.894], [4.258, 7.489, 18.598], [5.369, 7.343, 22.28], [3.263, 7.592, 16.878], [5.37, 3.844, 22.287], [7.958, 2.095, 21.179], [0.821, 3.977, 16.96], [8.408, 3.816, 16.931], [1.592, 3.846, 20.896], [5.726, 0.378, 17.074], [5.741, 4.407, 17.493], [9.37, 7.345, 20.69], [6.842, 0.344, 20.892], [0.193, 5.598, 18.877], [6.073, 8.698, 15.583], [6.922, 2.042, 17.265], [0.117, 3.846, 22.285], [6.859, 9.062, 17.336], [2.706, 5.598, 21.179], [1.262, 5.598, 22.703], [9.374, 0.35, 20.694], [8.433, 7.415, 16.952], [4.12, 7.343, 20.695], [6.515, 2.092, 22.706], [4.31, 0.37, 18.573], [3.298, 5.56, 18.84], [8.198, 0.394, 17.019], [9.41, 0.354, 18.612], [8.197, 5.539, 18.985], [6.476, 5.598, 15.188], [3.54, 3.245, 16.838], [8.223, 2.129, 19.024], [0.117, 7.345, 22.277], [5.436, 9.182, 18.817], [1.589, 7.346, 20.885], [4.072, 9.094, 22.652], [7.956, 9.095, 21.171], [7.366, 5.709, 17.141], [6.01, 7.029, 17.799], [6.84, 7.345, 20.884], [1.264, 9.093, 22.702], [9.778, 7.362, 18.498], [9.321, 9.096, 22.647], [4.071, 5.598, 22.657], [3.241, 5.138, 15.124], [0.412, 5.506, 11.6], [0.687, 7.252, 16.987], [2.467, 3.996, 13.232], [1.274, 1.735, 15.178], [2.916, 2.122, 19.066], [4.741, 0.097, 15.097], [9.937, 3.204, 15.077], [6.968, 3.003, 13.409], [5.757, 6.56, 12.334], [2.025, 5.693, 16.78], [5.534, 2.116, 18.784], [4.282, 7.902, 10.794], [9.373, 3.767, 10.773], [6.384, 7.43, 14.076]]}, "run_times": ["melt and quench of 2 cells with the learned potential PET-MAD, 64 runs (158 atoms): 2,750 to 7,012 s each on 4 vCPUs (AMD EPYC, Intel Xeon).", "r²SCAN relaxation, 126 runs (158 atoms): 117 to 786 s each on 16 vCPUs (AMD EPYC, Intel Xeon).", "HSE06 single point, 4 runs (158 atoms): 365 to 646 s each on 16 vCPUs (AMD EPYC)."]}